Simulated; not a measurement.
{"formula": "Mn3Co4Ge6", "space_group": "Cmm2", "property": "magnetocrystalline anisotropy and orbital moments", "method": {"name": "r²SCAN with spin–orbit coupling, in the projected form, by second variation, summed by tetrahedra, without the spins' canting", "program": "dft", "known_error": "On 20 ferromagnetic metals in our tests, given their measured structures and orders, it had the measured easy direction for 16 and the anisotropy constant within a factor of two for 10, but another order can reverse its sign. r²SCAN has no unique form for spins that can tilt. On 60 random magnets with small cells, in the DFT code but with smearing, older PAW data and coarser k-meshes, the spin–orbit part in its multicollinear form, which we trust less, differed from the projected form's by a median of 21%, and had the other sign for 6."}, "notes": ["The anisotropy field is 2K/M, the magnetic hardness is √(K/μ₀M²), and the bound on the energy product is for a coercivity as large as that field.", "The anisotropy is for 0 K, and includes the dipolar energy. We haven't tested the orbital moments against measurements.", "An element's sites are numbered as they come in the structure.", "The remaining notes are on the crystal's structure and ground state.", "r²SCAN puts the magnetic metals Cr, Fe and Co too low in energy beside many of their compounds, so one that has been made can seem unstable, most of all where that element is among its competing phases.", "r²SCAN can give a metal moments that are too large, or that the real one lacks, and can choose the wrong order."], "structure": {"cell": {"a": 5.065, "b": 8.676, "c": 7.844}, "sites": [["Mn", "2a", 0, 0, 0], ["Mn", "4c", 0.25, 0.25, 0.2399], ["Co", "2b", 0, 0.5, 0.2371], ["Co", "2b", 0, 0.5, 0.7399], ["Co", "4c", 0.25, 0.25, 0.7393], ["Ge", "2a", 0, 0, 0.3333], ["Ge", "2a", 0, 0, 0.6637], ["Ge", "4e", 0, 0.3347, 0.5013], ["Ge", "4e", 0, 0.3323, 0.9791]], "relaxed_in": "r²SCAN", "starting_structure": "a calculated one from the Materials Project"}, "values": {"anisotropy_constant_MJ_per_m3": 0.37, "anisotropy_energy_meV_per_magnetic_atom": 0.1, "easy_axis": "c", "hard_axis": "b", "direction_is_clear_of_the_k_point_error": true, "anisotropy_field_T": 1.3, "magnetic_hardness_parameter": 0.97, "bound_on_the_energy_product_kJ_per_m3": 98, "spin_magnetisation_T": 0.7, "orbital_moments_μB": {"spins along c": {"Mn1": 0.013, "Mn2": 0.022, "Co1": 0.065, "Co2": -0.007, "Co3": -0.003}, "spins along a": {"Mn1": 0.015, "Mn2": 0.019, "Co1": 0.055, "Co2": -0.002, "Co3": 0.003}}}, "ground_state": {"method": "r²SCAN", "program": "dft", "energy_above_hull_meV_per_atom": 118, "magnetic_order": "ferromagnetic"}, "notes_on_the_results": {"notes": ["Spin–orbit coupling is added to the collinear state by second variation. In r²SCAN the spin moments within atomic spheres are Mn1 4.00, Mn2 2.70, Co1 1.48, Co2 −0.07, Ge1 −0.12, Ge3 −0.04, Ge4 −0.04 μB. The magnetic atoms are taken to be those of Mn1, Mn2 and Co1.", "The easiest direction is c. Spins along a cost 0.100 meV per magnetic atom more, and along b, the hardest, 0.125. The barrier between the first two is K = 0.374 MJ/m³, to within about 0.047 from the k-points and how they are summed.", "In meV per magnetic atom, the energy along a less that along c is made of +0.159 from spin–orbit coupling in second variation with smearing, +0.004 from removing the smearing and −0.062 from the dipolar fields between the atoms (without a sample's shape). Half the change in each element's spin–orbit energy is Mn +0.107, Co +0.038, Ge +0.011. That splits what two elements cause together equally between them, and would add up to the first part if second order were exact.", "Orbital moments are means over a site's atoms, projected on orthogonalised (Löwdin) atomic orbitals, in second variation, and positive where parallel to the atom's spin.", "The dipolar part is summed over the spin density of the run without spin–orbit coupling. It leaves out each atom's field on itself, taking an atom to be all the points that lie nearest to it.", "In its projected form, r²SCAN sees the spin density only along the direction that is being tested, so a tilt of the spins away from that direction has no exchange field. Symmetry lets the spins cant when they lie along some of these directions. The projected form leaves out the energy of that canting, which can exceed the whole anisotropy, and reverse its sign.", "The finest k-mesh has 2,048 points. The directions' energies are summed on it by tetrahedra, which have no smearing but converge more slowly with the k-mesh. The density, the spin and orbital moments and the elements' shares have a Gaussian smearing of 0.1 eV. The PAW data and the cutoff, of 561 eV, are the defaults of the DFT code."]}, "run_times": {"this_property": ["r²SCAN single point (13 atoms, 256 k-points, spin-polarised): 44 s on 8 vCPUs (Intel Xeon).", "NumPy and SciPy, dipolar sum over the spin density: 4 s on 8 vCPUs (Intel Xeon).", "r²SCAN single point with force-theorem magnetic anisotropy, continued from the converged state (13 atoms, 256 k-points, 2,048-point k-mesh for the non-self-consistent bands, spin-polarised): 4.2 min on 8 vCPUs (Intel Xeon).", "Together these used 40 vCPU-minutes."]}}